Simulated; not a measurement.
{"formula": "Zn2NpO2(PO4)2", "space_group": "C2/m", "property": "magnetic ground state among collinear orders", "method": {"name": "r²SCAN", "program": "dft", "known_error": "On compounds of Ce, Yb and the actinides in our tests, it told rightly whether a magnet has a net moment or is an antiferromagnet in 29 of 41, and gave moments to 30 of 43 that have no magnetic order."}, "notes": ["The moments are spins alone, and a site's is that within a sphere whose radius is about 0.4 of its atom's shortest bond.", "A label such as O1 counts that element's sites, in the structure's order.", "The values with spin–orbit coupling rest on a further run, with no atom moved and the spins started along c. All the others leave it out. A small change in an actinide's spin doesn't show that the coupling matters little.", "A partly filled 5f shell has several states in r²SCAN, and a calculation can end in one that is up to 0.1 eV per atom above the lowest, with another gap and another ranking of the magnetic orders.", "The moments on neptunium are the spins alone, without the orbital moment, which opposes the spin and is usually as large or larger. The real moments on neptunium, and their order, may be quite different, or they may vanish.", "r²SCAN puts the filled 5f levels of neptunium too high and the empty ones too low, so the real gap may be much wider than r²SCAN's, as it was by 1.5 to 2 eV in our tests of three dioxides.", "With spin–orbit coupling a gap in r²SCAN is usually too narrow, so it needn't be nearer the real one than the gap without."], "caution": "Some of these results are doubtful; see the notes after them.", "structure": {"cell": {"a": 13.918, "b": 5.69, "c": 5.13, "beta": 110.52}, "sites": [["Zn", "4e", 0.25, 0.25, 0], ["Np", "2a", 0, 0, 0], ["P", "4i", 0.3656, 0, 0.6136], ["O", "4i", 0.1187, 0, 0.9166], ["O", "4i", 0.2863, 0, 0.7616], ["O", "4i", 0.3116, 0, 0.2959], ["O", "8j", 0.0673, 0.2792, 0.304]], "relaxed_in": "r²SCAN", "starting_structure": "a guess, made by putting other elements into another crystal's structure, and relaxing or resizing it with learned potentials"}, "values": {"magnetic_order": "ferromagnetic", "kind_of_order_is_decided_in_this_method": false, "net_moment_μB_per_formula_unit": 1.0, "magnetisation_T": 0.061, "site_moments_μB": {"Np": 0.86, "O1": -0.04}, "with_spin_orbit": {"sizes_of_spin_moments_μB": {"Np": 0.79}, "net_spin_moment_μB_per_formula_unit": 0.93}, "without_it_on_the_same_k_points": {"sizes_of_spin_moments_μB": {"Np": 0.86}, "net_spin_moment_μB_per_formula_unit": 1.0}, "list_of_orders": [{"order": "spins opposed in all of the Np–Np pairs at 5.13 Å, all at 5.69 Å and half at 7.52 Å", "energy_meV_per_magnetic_atom": -0.2}, {"order": "spins opposed in none of the Np–Np pairs at 5.13 Å, all at 5.69 Å and half at 7.52 Å", "energy_meV_per_magnetic_atom": -0.2}, {"order": "spins opposed in all of the Np–Np pairs at 5.13 Å, none at 5.69 Å and none at 7.52 Å", "energy_meV_per_magnetic_atom": -0.1}, {"order": "spins opposed in all of the Np–Np pairs at 5.13 Å, none at 5.69 Å and all at 7.52 Å", "energy_meV_per_magnetic_atom": 0.0}, {"order": "parallel spins", "energy_meV_per_magnetic_atom": 0}]}, "ground_state": {"method": "r²SCAN", "program": "dft", "energy_above_hull_meV_per_atom": 0}, "notes_on_the_results": {"notes": ["By their coarse meshes of k-points, the list's energies can be several meV off.", "The lowest orders that were compared lie within 1 meV per magnetic atom of each other, so in this method the crystal would order only below about 10 K, if at all, unless other pairs of spins couple more strongly.", "The crystal's relaxation began in space group C2 with 15 atoms in the primitive cell, and ended within 0.03 Å of the higher symmetry of space group C2/m.", "The magnetic order is undecided, since the lowest states are too close to rank with confidence. One of them has opposed spins and no net moment, and the values are for another.", "No state is clearly lower than this one, of those found from seven collinear starts. The list's distances and energies, per Np, are from rougher runs with fewer k-points, on the structure relaxed from parallel spins. With the two compared states relaxed and with the full k-points, the best other state lies 0.2 meV per Np lower. That is so slight that parallel spins are shown by convention. The gap depends on the order: in r²SCAN and on the same k-points, another state, with opposed spins and no net moment, has a gap that is 0.13 eV wider. The list leaves out further states, from 0.0 up."]}}